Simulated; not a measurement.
{"formula": "Ba2InAl7", "space_group": "P-4m2", "property": "optical response and colour of a metal", "method": {"name": "r²SCAN", "program": "our DFT code", "known_error": "In our tests on 21 metals, its reflectance near 633 nm missed the measured one by 4 percentage points in the median, but by 19 to 28 in copper, TiN and AuAl₂, and in an earlier test by 38 in VN."}, "notes": ["The spectrum is that of independent particles, without local fields or spin–orbit coupling. The free electrons' damping isn't calculated, but taken as 0.1 eV. The transitions between bands are smeared by 0.1 eV, and their lifetimes, which would smooth peaks and dips, are left out.", "A reflectance is a flat surface's at normal incidence, and the colour is that of its mirror reflection in daylight. They and ε are means over polarisations. The film is free-standing and has that mean ε, and the sunlight is AM1.5G. The sphere is far smaller than the wavelength, and a value for a range is a mean over photon energy.", "The lowest plasmon is taken as the first energy at which ε₁ rises through zero with an ε₂ under 2, or under 5 if that zero is sharp. The strongest peak of energy loss can lie far higher. Over 8 eV ε₁ often grazes zero, so the plasmon can be many eV wide, and another zero could have counted. Its energy hasn't been tested against measurement."], "values": {"unscreened_plasma_energy_of_free_electrons_eV": 3.83, "least_unscreened_plasma_energy_over_polarisations_eV": 1.87, "polarisation_of_plasmon_and_onset": "across c", "lowest_plasmon_eV": 11.65, "interband_onset_eV": null, "reflectance_percent": {"450 nm": 65, "550 nm": 61, "633 nm": 60, "650 nm": 60}, "permittivity_at_633_nm": {"ε1": 3.1, "ε2": 33}, "interband_ε2": {"0.5 eV": 26, "0.75 eV": 26, "1 eV": 22, "1.25 eV": 20, "1.5 eV": 25, "2 eV": 33, "3 eV": 17, "5 eV": 4.2}, "colour_CIELAB": {"L*": 83, "a*": 0, "b*": -3, "C*": 3}, "sunlight_absorbed_by_an_opaque_piece_percent": 40, "daylight_through_a_10_nm_film_percent": 13, "width_of_hyperbolic_range_eV": 0.09, "absorption_of_a_small_sphere_in_water_um2_per_um3": {"400 to 700 nm": 9.8, "700 to 1350 nm": 4.4}, "mean_interband_ε2_from_800_to_2500_nm": 23}, "structure": {"cell": {"a": 4.636, "c": 11.36}, "sites": [["Ba", "2g", 0, 0.5, 0.254], ["In", "1a", 0, 0, 0], ["Al", "1b", 0.5, 0.5, 0], ["Al", "1c", 0.5, 0.5, 0.5], ["Al", "1d", 0, 0, 0.5], ["Al", "2g", 0, 0.5, 0.6278], ["Al", "2g", 0, 0.5, 0.8636]], "relaxed_in": "r²SCAN", "starting_structure": "a calculated one from the Alexandria database"}, "ground_state": {"method": "r²SCAN", "program": "our DFT code", "energy_above_hull_meV_per_atom": 11, "magnetic_order": "none"}, "repeats": [{"of": "a metal's optical spectrum", "report": ["Where the record gives no value, any figure that this repeat has for it isn't a value either.", "Optical spectrum by independent particles, in VASP with r²SCAN, on the structure that r²SCAN relaxed in our DFT code, without local fields or spin–orbit coupling. It takes from our DFT code what the highest bands add to ε₁. The free electrons' damping isn't calculated, but taken as 0.1 eV. VASP smears the transitions by 0.23 eV, against 0.1 in our DFT code, so more of the lowest ones' absorption can show at 0.5 eV.", "The free electrons' plasma energy is 3.84 eV (4.5 across c and 1.8 along c). The plasmon is given for light polarised across c, where the crystal conducts best. That polarisation's ε₁ first rises through zero at 1.23 eV, but with an ε₂ of 21 that is too damped to count as a plasmon. The lowest zero that is sharp, or has little loss, is the plasmon at 11.65 eV.", "The transitions between bands give a mean ε₂ of 44 at 0.5 eV, 23 at 1 eV, 32 at 2 eV, 17 at 3 eV and 4.1 at 5 eV. Up to 8 eV, it has a peak of 33 at 2.0 eV. For light polarised across c, their ε₂ is already over 1 at 0.3 eV, the lowest energy that is looked at, so no onset is given. A clear window, in which it stays under 1 just above the plasmon, is looked for only where the plasmon lies under 5 eV.", "At 633 nm (1.96 eV) the mean ε is 4.4 + 33i, which carries no surface plasmon at this wavelength, so that the quality −ε₁/ε₂ counts as 0, and a flat surface reflects 59%, as a mean over polarisations.", "It reflects 65% at 450 nm, 61% at 550 nm and 59% at 650 nm. In daylight that is a lightness L* of 83, with a* = −1 (red is positive and green negative) and b* = −3 (yellow is positive and blue negative), for a chroma of 3.", "An opaque piece absorbs 40% of sunlight (AM1.5G), and a free film 10 nm thick, with its ε averaged over directions, would pass 13% of daylight.", "A sphere of it in water, far smaller than the wavelength, has a cross-section for absorption, in μm² for each μm³, of 10 from 400 to 700 nm and 4.5 from 700 to 1350 nm, as means over photon energy. It has no strong, clear peak between 0.5 and 5 eV, but rises to 106 by 5 eV. The sphere's plasmon needs ε₁ near −3.5 and a small ε₂.", "From 800 to 2500 nm the transitions between bands give a mean ε₂ of 26. Within that range their ε₂ is 44 at 0.5 eV, 28 at 0.75 eV, 23 at 1 eV, 22 at 1.25 eV and 25 at 1.5 eV.", "From 0.3 eV, the lowest energy that is looked at, to 1.23 eV, ε₁ is negative for one polarisation and positive for another, and that is the widest of several such stretches. But to count as hyperbolic it has to be larger in size than ε₂ in both, and no such range is 0.05 eV wide. Within that stretch it comes nearest at 0.66 eV, where ε is −39 + 43i across c and 19 + 21i along c.", "These values are from the mean of the spectra on several k-meshes, whose plasma energies are 3.7, 3.9 and 3.9 eV."]}], "notes_on_the_results": {"notes": ["The free electrons' plasma energy is 3.83 eV (4.5 across c and 1.9 along c). The plasmon is given for light polarised across c, where the crystal conducts best. That polarisation's ε₁ first rises through zero at 1.22 eV, but with an ε₂ of 19 that is too damped to count as a plasmon. The lowest zero that is sharp, or has little loss, is the plasmon at 11.65 eV.", "Up to 8 eV, the mean ε₂ of the transitions between bands has a local peak of 34 at 1.9 eV. For light polarised across c, the ε₂ of the transitions between bands is already over 1 at 0.3 eV, the lowest energy that is looked at, so no onset is given. A clear window, in which it stays under 1 just above the plasmon, is looked for only where the plasmon lies under 5 eV.", "At 633 nm, depending on the polarisation, it reflects 61% across c and 59% along c, a contrast of 3 points by the unrounded values.", "The absorption of a small sphere of it in water has no strong, clear peak between 0.5 and 5 eV, but rises to 106 μm² per μm³ by 5 eV. The sphere's plasmon needs ε₁ near −3.5 and a small ε₂.", "From 0.55 eV to 0.64 eV the crystal is hyperbolic: ε₁ is negative for one polarisation and positive for another, and in both larger in size than ε₂. The loss matters least at 0.60 eV, where ε is −45 + 39i across c and 22 + 20i along c. Its lower end is set by the positive ε₁, and just beyond it ε is 18 + 19i along c. Its upper end is set by the negative ε₁, and just beyond it ε is −37 + 38i across c."]}, "run_times": {"this_property": ["Our DFT code, r²SCAN single point with independent-particle optics (10 atoms, 256 k-points, 128-point k-mesh for the optics, 106 bands, k·p interpolation between the k-points): 93 s on 4 vCPUs (AMD EPYC)."]}}